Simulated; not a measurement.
{"formula": "SiP2O7", "space_group": "P6_3/m", "property": "a calculation that gave no result", "of": {"calculation": "a search for hops corrected by DFT", "settings": {"ion": "O", "by": "vacancy", "directions": 1}}, "method": {"name": "a search for hops corrected by DFT, for the crystal as relaxed in r²SCAN", "program": "UPET 0.3.1, and the DFT code"}, "notes": ["The remaining notes are on the crystal's structure and ground state.", "A real form can lie above another if it is made at high pressure or temperature. DFT can also misrank two forms, as r²SCAN puts rutile above anatase, and hcp Co above bcc.", "The gap in r²SCAN is typically 20 to 30% too narrow, by our tests."], "structure": {"cell": {"a": 4.718, "c": 12.032}, "sites": [["Si", "2b", 0, 0, 0], ["P", "4f", "1/3", "2/3", 0.12], ["O", "2c", "1/3", "2/3", 0.25], ["O", "12i", 0.0637, 0.3298, 0.086]], "relaxed_in": "r²SCAN", "starting_structure": "a measured one from the Crystallography Open Database"}, "ground_state": {"method": "r²SCAN", "program": "dft", "energy_above_hull_meV_per_atom": 6, "magnetic_order": "none"}, "notes_on_the_results": {"notes": ["No barrier is given for O by vacancies, since DFT didn't settle the saddle in 10 steps from the learned potential's structure. The search ran in the learned potential PET-MAD, in a supercell of 80 atoms that repeats every 9.4 Å, with the crystal's lattice held. The vacancy is made by removing O²⁻, against a uniform background charge. O has covalent bonds here, so a real vacancy may take a lower charge. As the potential relaxes it in this supercell, without DFT, the vacancy is lowest at O1. It is 0.19 eV higher at O2. In r²SCAN, O2 is the lowest, and O1 is 0.54 eV higher. As DFT relaxed O2, an atom moved 0.8 Å, so its energy may be another form's. Energies are counted from the vacancy's lowest form, and the potential's values, in the same supercell, are in brackets. Those values and all of the potential's other figures below come from structures that the potential relaxed and DFT didn't. The potential's figures are counted from its own lowest form, which it puts 0.19 eV below the one that is lowest in r²SCAN. The vacancy's hops calculated in r²SCAN are one from O2 to O1, of 2.45 Å, with its saddle at 0.63 eV (2.98); one from O2 to O2, of 2.52 Å, at 1.55 eV (3.78). DFT's steps broke off before they had settled the saddle at 0.63 eV, so that energy is only the last step's, and is no result. The potential's own energies, on structures that it relaxed and DFT didn't, give 3.78 eV in this supercell. Taken as they stand, DFT's give a path in all three directions at 1.55 eV. That figure comes from a run that broke down, so it is no result. In the supercell the potential has 3.78 eV for the saddle that limits its own easiest path, and on the same structures, with no atom moved, a second potential, PET-OMat, has 3.28 eV.", "The remaining notes are on the crystal's structure and ground state.", "The crystal's relaxation began in space group P6_3 with 20 atoms in the primitive cell, and ended within 0.03 Å of the higher symmetry of space group P6_3/m.", "The crystal lies 6 meV per atom above another structure of this formula, a measured one (COD 8103663) in space group P2_1/c."]}, "run_times": {"this_calculation": ["The learned potential PET-MAD, relaxations and nudged elastic bands for a vacancy's hops, then single points of the smaller cell in PET-OMat (79 atoms, at least 6 paths, minima and saddles relaxed again with 239 atoms): 1.8 h on 16 vCPUs (AMD EPYC).", "The learned potential PET-MAD, finite-difference Hessian to precondition DFT's steps, 4 runs (79 atoms): 2.0 min each on 4 vCPUs (AMD EPYC), summing to 8.0 min.", "r²SCAN single point, 39 runs (79 atoms, 1 k-point, charged cell): 11 to 19 s each on 4 vCPUs (AMD EPYC), summing to 9.6 min.", "Together these used 29 vCPU-hours."]}}